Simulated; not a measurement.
{"formula": "MnWO4", "space_group": "P2_1/c", "property": "electric field gradients and quadrupole couplings", "method": {"name": "r²SCAN+U (U = 1.7 eV on Mn and 3 eV on W)", "program": "dft", "known_error": "In our tests on 74 crystals, none a known magnet or with a U, 83 quadrupole couplings lay typically 10% from the measured ones, but small ones can be far off, and in four salts with nearly degenerate d orbitals Fe's Mössbauer splittings were mostly 1.6 to 3 times too large."}, "notes": ["The gradients are for atoms at rest. Vzz is the tensor's principal value of largest size. A coupling is the size of eQVzz/h, for the isotope's tabulated quadrupole moment Q (Stone, IAEA, INDC(NDS)-0833, 2021). A site's number counts its element's sites in the structure's order.", "Spin–orbit coupling is left out, which can move the gradients at and beside W. In our tests it moved some heavy elements' by next to nothing, and Bi's in Bi₂Se₃ by over half.", "We haven't compared a gradient at W with measurement, so the known error doesn't cover it.", "The gradients are those of the magnetic state, whose order, uneven filling of the orbitals or slight distortion can give a site a gradient or an asymmetry that the structure's symmetry forbids. Where it makes a site's atoms differ, the largest is given. An NQR line leaves out the hyperfine field of that order, which would split it.", "The remaining notes are on the crystal's structure and ground state.", "In our tests on oxides of divalent Mn or Ni, the gap in r²SCAN with a U was mostly too narrow, by up to 1.8 eV.", "r²SCAN+U can choose the wrong magnetic order, or give one to a crystal that really has none."], "caution": "The crystal's structure or ground state is in some doubt; see the notes after the results.", "values": {"sites": {"Mn": {"Vzz_1e21_V_per_m2": 5.28, "asymmetry": 0.55, "Vzz_axis": "at 86° to its shortest bond (to O)", "isotope": "55Mn", "quadrupole_coupling_size_MHz": 42.1, "highest_NQR_line_MHz": 12.0}, "W": {"Vzz_1e21_V_per_m2": -46.8, "asymmetry": 0.27}, "O1": {"Vzz_1e21_V_per_m2": 2.43, "asymmetry": 0.1, "isotope": "17O", "quadrupole_coupling_size_MHz": 1.5, "highest_NQR_line_MHz": 0.451}, "O2": {"Vzz_1e21_V_per_m2": 4.03, "asymmetry": 0.61, "isotope": "17O", "quadrupole_coupling_size_MHz": 2.49, "highest_NQR_line_MHz": 0.703}}}, "structure": {"cell": {"a": 5.669, "b": 4.76, "c": 5.571, "beta": 111.44}, "sites": [["Mn", "2a", 0, 0, 0], ["W", "2d", 0.5, 0, 0.5], ["O", "4e", 0.1851, 0.1755, 0.3834], ["O", "4e", 0.3751, 0.7234, 0.6866]], "relaxed_in": "r²SCAN+U (U = 1.7 eV on Mn and 3 eV on W)", "starting_structure": "a calculated one from the Alexandria database"}, "ground_state": {"method": "r²SCAN+U", "program": "dft", "energy_above_hull_meV_per_atom": 95, "magnetic_order": "antiferromagnetic", "kind_of_order_is_decided_in_this_method": false}, "notes_on_the_results": {"notes": ["By Löwdin's projections, Mn's d orbitals hold 5.19 electrons, and dxy + dx²−y² − (dxz + dyz)/2 − dz² is +0.02, with z along the axis of Vzz. These counts move charge from anions to cations, so they compare only between sites with like neighbours, and to about 0.03 electron. A positive imbalance makes Vzz more positive, but uneven p orbitals, which aren't counted, often outweigh it.", "The remaining notes are on the crystal's structure and ground state.", "The crystal lies 95 meV per atom above another structure of this formula, a measured one (COD 9013908) in space group P2/c.", "The magnetic order is undecided, since the lowest states are too close to rank with confidence.", "The gap depends on the order: in r²SCAN+U and on the same k-points, another state, with a net moment of 5.0 μB per formula unit, has no gap.", "The electrons with a U may settle in several states, and this is the lowest that a search found in this cell."]}, "run_times": {"this_property": ["r²SCAN+U single point with electric field gradients (24 atoms, 336 k-points, spin-polarised): 92 s on 16 vCPUs (Intel Xeon).", "r²SCAN+U single point (24 atoms, 336 k-points, spin-polarised): 2.7 min on 16 vCPUs (Intel Xeon).", "Together these used 68 vCPU-minutes."]}}